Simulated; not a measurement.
{"formula": "BaSr3Ca2Mo2O12", "space_group": "R3m", "property": "infrared spectrum", "method": {"name": "r²SCAN, from the harmonic vibrations at Γ and the Born charges", "program": "dft", "known_error": "In our tests of r²SCAN on 200 measured infrared and Raman lines of 41 crystals, half of the frequencies were within 1.6% and nine in ten within 7%, soft ones worst, but no intensity was compared with a measurement."}, "notes": ["By symmetry, the optical modes are 15A1 + 19E, seen in both Raman and infrared spectra; and 4A2, seen in neither.", "Only a few kinds of bond are examined in naming a mode's motion, so it may also stretch others.", "The lines are at their harmonic, transverse frequencies, and a negative one is imaginary. Stability away from Γ wasn't calculated. Intensities are areas, averaged over directions and for a mole of the formula as it's written. A relative one has the largest as 100, and is null where symmetry forbids the line. Brackets give the direction of the field that is absorbed. Only the main shares of the kinetic energy are given.", "The remaining notes are on the crystal's structure and ground state.", "The gap in r²SCAN is typically 20 to 30% too narrow, by our tests."], "caution": "Some of these results are doubtful; see the notes after them.", "values": {"infrared_active_lines": 34, "strongest_line_cm-1": null, "as_calculated_for_the_unstable_structure": {"strongest_line_cm-1": 613, "its_intensity_km_per_mol": 5079, "total_intensity_km_per_mol": 23579, "highest_polar_longitudinal_frequency_cm-1": 842, "lines": [{"frequency_cm-1": -169, "symmetry": "A2", "relative_intensity": null, "raman_active": false, "kinetic_energy": "O 100%", "motion": "turns MoO₆ groups"}, {"frequency_cm-1": -150, "symmetry": "E (⊥ c)", "relative_intensity": 0, "raman_active": true, "kinetic_energy": "O 99%", "motion": "turns MoO₆ groups"}, {"frequency_cm-1": -126, "symmetry": "A2", "relative_intensity": null, "raman_active": false, "kinetic_energy": "O 100%", "motion": "turns MoO₆ groups"}, {"frequency_cm-1": -79, "symmetry": "E (⊥ c)", "relative_intensity": 0, "raman_active": true, "kinetic_energy": "O 76%, Sr 22%", "motion": "turns MoO₆ groups"}, {"frequency_cm-1": -39, "symmetry": "E (⊥ c)", "relative_intensity": 37, "raman_active": true, "kinetic_energy": "Sr 61%, O 33%"}, {"frequency_cm-1": 53, "symmetry": "E (⊥ c)", "relative_intensity": 14, "raman_active": true, "kinetic_energy": "Sr 74%, O 23%"}, {"frequency_cm-1": 55, "symmetry": "A2", "relative_intensity": null, "raman_active": false, "kinetic_energy": "O 100%", "motion": "bends MoO₆ groups"}, {"frequency_cm-1": 60, "symmetry": "A1 (∥ c)", "relative_intensity": 0, "raman_active": true, "kinetic_energy": "Sr 82%"}, {"frequency_cm-1": 70, "symmetry": "E (⊥ c)", "relative_intensity": 0, "raman_active": true, "kinetic_energy": "Sr 78%"}, {"frequency_cm-1": 73, "symmetry": "A1 (∥ c)", "relative_intensity": 24, "raman_active": true, "kinetic_energy": "Sr 49%, O 34%"}, {"frequency_cm-1": 92, "symmetry": "A1 (∥ c)", "relative_intensity": 0, "raman_active": true, "kinetic_energy": "Sr 66%, Ba 33%"}, {"frequency_cm-1": 92, "symmetry": "E (⊥ c)", "relative_intensity": 4, "raman_active": true, "kinetic_energy": "Ba 50%, O 30%, Mo 15%"}, {"frequency_cm-1": 101, "symmetry": "A1 (∥ c)", "relative_intensity": 0, "raman_active": true, "kinetic_energy": "Sr 60%, Ba 30%"}, {"frequency_cm-1": 105, "symmetry": "E (⊥ c)", "relative_intensity": 4, "raman_active": true, "kinetic_energy": "O 48%, Ba 23%"}, {"frequency_cm-1": 131, "symmetry": "E (⊥ c)", "relative_intensity": 0, "raman_active": true, "kinetic_energy": "O 97%", "motion": "bends MoO₆ groups"}, {"frequency_cm-1": 140, "symmetry": "A2", "relative_intensity": null, "raman_active": false, "kinetic_energy": "O 100%", "motion": "bends MoO₆ groups"}, {"frequency_cm-1": 183, "symmetry": "A1 (∥ c)", "relative_intensity": 0, "raman_active": true, "kinetic_energy": "Mo 62%, O 33%", "motion": "shifts MoO₆ groups"}, {"frequency_cm-1": 205, "symmetry": "E (⊥ c)", "relative_intensity": 0, "raman_active": true, "kinetic_energy": "O 80%, Mo 19%", "motion": "bends MoO₆ groups"}, {"frequency_cm-1": 245, "symmetry": "E (⊥ c)", "relative_intensity": 94, "raman_active": true, "kinetic_energy": "O 38%, Ca 36%, Mo 20%"}, {"frequency_cm-1": 252, "symmetry": "A1 (∥ c)", "relative_intensity": 51, "raman_active": true, "kinetic_energy": "O 43%, Ca 33%, Mo 20%", "motion": "bends MoO₆ groups"}, {"frequency_cm-1": 291, "symmetry": "E (⊥ c)", "relative_intensity": 2, "raman_active": true, "kinetic_energy": "Ca 92%"}, {"frequency_cm-1": 299, "symmetry": "A1 (∥ c)", "relative_intensity": 0, "raman_active": true, "kinetic_energy": "Ca 84%"}, {"frequency_cm-1": 315, "symmetry": "E (⊥ c)", "relative_intensity": 0, "raman_active": true, "kinetic_energy": "Mo 49%, O 46%", "motion": "bends MoO₆ groups"}, {"frequency_cm-1": 344, "symmetry": "E (⊥ c)", "relative_intensity": 5, "raman_active": true, "kinetic_energy": "Ca 54%, Mo 41%"}, {"frequency_cm-1": 348, "symmetry": "A1 (∥ c)", "relative_intensity": 2, "raman_active": true, "kinetic_energy": "Ca 54%, Mo 39%"}, {"frequency_cm-1": 382, "symmetry": "E (⊥ c)", "relative_intensity": 0, "raman_active": true, "kinetic_energy": "O 98%", "motion": "bends MoO₆ groups"}, {"frequency_cm-1": 394, "symmetry": "A1 (∥ c)", "relative_intensity": 0, "raman_active": true, "kinetic_energy": "O 81%, Mo 16%", "motion": "bends MoO₆ groups"}, {"frequency_cm-1": 403, "symmetry": "E (⊥ c)", "relative_intensity": 0, "raman_active": true, "kinetic_energy": "O 98%", "motion": "bends MoO₆ groups"}, {"frequency_cm-1": 411, "symmetry": "A1 (∥ c)", "relative_intensity": 0, "raman_active": true, "kinetic_energy": "O 92%", "motion": "bends MoO₆ groups"}, {"frequency_cm-1": 433, "symmetry": "A1 (∥ c)", "relative_intensity": 0, "raman_active": true, "kinetic_energy": "O 91%", "motion": "bends MoO₆ groups"}, {"frequency_cm-1": 585, "symmetry": "E (⊥ c)", "relative_intensity": 6, "raman_active": true, "kinetic_energy": "O 100%", "motion": "stretches Mo–O antisymmetrically"}, {"frequency_cm-1": 591, "symmetry": "E (⊥ c)", "relative_intensity": 1, "raman_active": true, "kinetic_energy": "O 95%", "motion": "stretches Mo–O antisymmetrically"}, {"frequency_cm-1": 611, "symmetry": "E (⊥ c)", "relative_intensity": 43, "raman_active": true, "kinetic_energy": "O 96%", "motion": "stretches Mo–O antisymmetrically"}, {"frequency_cm-1": 613, "symmetry": "E (⊥ c)", "relative_intensity": 100, "raman_active": true, "kinetic_energy": "O 95%", "motion": "stretches Mo–O antisymmetrically"}, {"frequency_cm-1": 615, "symmetry": "A1 (∥ c)", "relative_intensity": 73, "raman_active": true, "kinetic_energy": "O 94%", "motion": "stretches Mo–O antisymmetrically"}, {"frequency_cm-1": 784, "symmetry": "A1 (∥ c)", "relative_intensity": 0, "raman_active": true, "kinetic_energy": "O 88%", "motion": "stretches Mo–O antisymmetrically"}, {"frequency_cm-1": 837, "symmetry": "A1 (∥ c)", "relative_intensity": 0, "raman_active": true, "kinetic_energy": "O 97%", "motion": "stretches Mo–O symmetrically"}, {"frequency_cm-1": 842, "symmetry": "A1 (∥ c)", "relative_intensity": 0, "raman_active": true, "kinetic_energy": "O 100%", "motion": "stretches Mo–O symmetrically"}]}}, "structure": {"cell": {"a": 5.842, "c": 28.94}, "sites": [["Ba", "3a", 0, 0, -0.0011], ["Sr", "3a", 0, 0, 0.2416], ["Sr", "3a", 0, 0, 0.4948], ["Sr", "3a", 0, 0, 0.7472], ["Ca", "3a", 0, 0, 0.1242], ["Ca", "3a", 0, 0, 0.6242], ["Mo", "3a", 0, 0, 0.3753], ["Mo", "3a", 0, 0, 0.8747], ["O", "9b", 0.1568, 0.8432, 0.3394], ["O", "9b", 0.1559, 0.8441, 0.8376], ["O", "9b", 0.1798, 0.8202, 0.58], ["O", "9b", 0.1822, 0.8178, 0.0823]], "relaxed_in": "r²SCAN", "starting_structure": "a calculated one from the Materials Project"}, "ground_state": {"method": "r²SCAN", "program": "dft", "energy_above_hull_meV_per_atom": 52, "magnetic_order": "none"}, "notes_on_the_results": {"notes": ["The second strongest line, at 245 cm⁻¹, is 94% as strong as the strongest, so a small error could make them change places. No line or strength counts as a value, since the structure is unstable.", "The Born charges, as means over directions and each element's atoms, are 2.73 for Ba, 2.56 for Sr, 3.23 for Ca, 7.23 for Mo and −2.61 for O. A line's dipole needn't follow from the mean Born charges, since their principal values run from −4.33 to −1.65 for O.", "An imaginary frequency means that in r²SCAN the crystal would distort along that vibration. Moving the atoms along the vibration at 169i cm⁻¹ would lower the space group to R3."]}, "run_times": {"this_property": ["r²SCAN DFPT Γ-point phonons, permittivity and Born charges with their ground state (20 atoms, 64 k-points, further k-points of its own for the field's response): 7.0 min on 4 vCPUs (Intel Xeon Platinum 8488C)."]}}